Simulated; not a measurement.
{"what": "the Zn 2p XPS line, atom by atom", "series": ["the Zn 2p line in this stack, by the atom's bonds and depth, with typical atoms of the commonest and the most unlike bondings", "the core lines of amorphous HfO₂ on amorphous InGa₃Zn₂O₈ and of stacks made from the same glass, by the channel's share of In among In and Ga"], "stack": "amorphous HfO₂ on amorphous In₃GaZn₂O₈", "model": "The clean cell has 260 atoms and is 11.0 × 11.0 Å in the plane. It repeats 14 Å of amorphous In₃GaZn₂O₈ and 12 Å of amorphous HfO₂, with no vacuum. The periodic stack has 14 Å of amorphous In₃GaZn₂O₈ and 12 Å of amorphous HfO₂, with two abrupt interfaces and no hydrogen. Both glasses were melted and quenched together, with walls to keep their cations from mixing, on the learned potential NEP89, and then annealed on the learned potential PET-MAD, while a restraint kept the layers from polarising along the normal. This one was chosen from 8 that r²SCAN relaxed, by their energies, gaps, built-in fields and odd coordinations. It was quenched as InGaZnO₄, and In then replaced half of the Ga, evenly in depth and on the sites with more neighbours. r²SCAN aged it by keeping whichever of 812 local disturbances lowered it, and relaxed its atoms and its period at a fixed area. The glass rearranged on that replacement, with atoms moving by up to 2.3 Å, so a site may have other neighbours than in the InGaZnO₄ stack. The disorder of so small a cell leaves a built-in field of about 0.4 V/nm in the amorphous In₃GaZn₂O₈, in r²SCAN. It is one model of many possible local structures.", "method": "XPS binding energies by ΔSCF in VASP 6.6.1, with plane waves to 420 eV and PAW potentials, in the screened hybrid HSE06, the meta-GGA r²SCAN and the GGA PBEsol, each self-consistent. A binding energy is the total energy with one core electron taken from one atom, less the ground state's, with the atoms held. The valence electrons relax about the hole. The hole is spherical and has no spin, and the other core electrons are frozen, so there are no multiplets, spin–orbit splittings, satellites or widths. The structures were relaxed beforehand in our DFT code's HSE06. The runs have the one k-point (¼, ¼, ¼). The electron leaves the cell, and the hole's periodic images are removed by this study's own solution of Komsa and Pasquarello's model, with the layers' calculated optical permittivities. That leaves a lone hole at its nearest interface, with the thick layer on each side going on for ever, and with any layer of under 8.5 Å between them as it is. No layer has free carriers. The PAW files are Ga_d, Hf_sv_GW, In_d, O and Zn. VASP's warning from BRMIX comes once, as a charged cell's run starts from neutral atoms' densities, and is harmless there. Where mixing didn't settle, a run went on by direct minimisation, and any error from FEXCP is that first try's.", "known_errors": "Against measurements, this study's HSE06 values (r²SCAN's at metals) were off on average by 0.32 eV (28.4%) in 55 shifts of atoms at interfaces or defects (with the right sign in 50 of the 51 of 0.3 eV or more), 0.33 eV (12.1%) in 16 shifts between layers (with the right sign in 16 of the 16 of 0.3 eV or more) and 0.42 eV (42% of a typical shift of 1 eV) in 38 lines counted from another element's or from a metal's Fermi level. Our marks are 25% with nine right signs in ten for each of the first two groups, and 0.5 eV for the third. By those, the first misses. Without GeO₂'s values, whose miss led us to change Ge's PAW file, the first group was 0.29 eV (26.6%) off, and the first misses. 49 more measured values have no calculated one. A measured peak's assignment to a bonding is itself often inferred, and some were measured on another shell, as Ga's and Ge's 3d. As a test of the frozen core, HSE06's shifts between gas molecules were set against all-electron ΔSCF in PySCF: Zn 2p was, on average over 2 shifts, 0.07 eV (5%) too small. In r²SCAN, a cell of twice the area moved six shifts in three clean stacks by up to 0.04 eV (4% of a shift of 1 eV), and a 4 × 4 mesh of k-points by up to 0.01. A shift between two layers includes this model's interface dipole. Its error can only be judged from the band offsets, which have the functional's own error too.", "conventions": "A shift is positive where the binding energy is higher, and counts from a layer's mean line in the clean stack: Zn 2p from that of the amorphous In₃GaZn₂O₈. A mean line is that of the layer's regular inner atoms, with their mean initial state and the mean screening of up to three of them. A shift's initial-state part is that of the core's Kohn–Sham level in the ground state, and its final-state part is the rest, which comes from how the hole is screened. Where both layers have an element, each atom's shift counts from the layer in which it lies. No shift between the two layers is given, since this model's interface dipole is probably far from a real stack's. Each binding energy is calculated as a difference from the same line in a gas, and put on an absolute scale by the measured Zn 2p₃/₂ at 1029.1 eV in Zn (as given in J. Chem. Phys., 68, 696, 1978). A shift uses no measured value. The valence edge of amorphous In₃GaZn₂O₈ is its bulk's, at the layer's middle in the clean stack, in each functional's own bands, and a crystal's includes spin–orbit coupling. Its distance from this cell's last filled level is our DFT code's, with r²SCAN's for PBEsol. A measurement from the Fermi level is higher by that level's height over the edge. An IAO charge is an atom's charge in our DFT code's intrinsic atomic orbitals, in HSE06, without the hole. Atoms keep their numbers in the clean stack. A depth counts from the plane that divides two layers, which an interface's own atoms can lie on either side of. Interface 1 is amorphous In₃GaZn₂O₈ under amorphous HfO₂. Interface 2 is amorphous In₃GaZn₂O₈ over amorphous HfO₂.", "mean_lines": [{"line": "Zn 2p", "layer": "amorphous In₃GaZn₂O₈", "inner_atoms": 9, "of_which_a_hole_counts_in_the_mean": 3, "shift_eV": "the zero", "Zn 2p₃/₂ binding energy from the valence edge of amorphous In₃GaZn₂O₈, eV": {"HSE06": 1019.09, "r²SCAN": 1019.82, "PBEsol": 1019.96}, "standard_deviation_of_their_initial_state_shifts_in_PBEsol_eV": 0.28, "slope_of_the_layer's_initial_state_shifts_along_z_in_PBEsol_eV_per_nm": -0.44, "part of the line that is screening by the other layers, in the continuum model, eV": 0.0}], "atoms_with_a_hole": [{"atom": "Zn47", "place": "6.1 Å into the amorphous In₃GaZn₂O₈ from interface 1", "bonds_angstrom": {"O68": 1.897, "O211": 1.984, "O105": 2.02, "O188": 2.072}, "iao_charge": 1.52, "Zn 2p shift, eV": {"HSE06": 0.1, "r²SCAN": 0.1, "PBEsol": 0.09}, "parts_of_PBEsol's_shift_eV": {"initial_state": 0.14, "final_state": -0.05}}, {"atom": "Zn58", "place": "2.4 Å into the amorphous In₃GaZn₂O₈ from interface 1", "bonds_angstrom": {"O132": 1.912, "O82": 1.962, "O259": 1.965, "O79": 2.049}, "iao_charge": 1.53, "Zn 2p shift, eV": {"HSE06": -0.4, "r²SCAN": -0.36, "PBEsol": -0.33}, "parts_of_PBEsol's_shift_eV": {"initial_state": -0.23, "final_state": -0.1}}, {"atom": "Zn57", "place": "1.3 Å into the amorphous HfO₂ from interface 1", "bonds_angstrom": {"O85": 1.878, "O193": 2.0, "O117": 2.014, "O73": 2.034}, "iao_charge": 1.52, "Zn 2p shift, eV": {"HSE06": -0.02, "r²SCAN": 0.01, "PBEsol": 0.03}, "parts_of_PBEsol's_shift_eV": {"initial_state": 0.07, "final_state": -0.04}}, {"atom": "Zn50", "place": "2.3 Å into the amorphous In₃GaZn₂O₈ from interface 2", "bonds_angstrom": {"O230": 1.943, "O70": 2.027, "O96": 2.036, "O103": 2.04}, "iao_charge": 1.51, "Zn 2p shift, eV": {"HSE06": 0.19, "r²SCAN": 0.2, "PBEsol": 0.16}, "parts_of_PBEsol's_shift_eV": {"initial_state": 0.25, "final_state": -0.09}}, {"atom": "Zn49", "place": "2.4 Å into the amorphous In₃GaZn₂O₈ from interface 2", "bonds_angstrom": {"O228": 1.896, "O110": 1.899, "O96": 1.916}, "bond_angles_degrees": [113, 118, 129], "iao_charge": 1.46, "Zn 2p shift, eV": {"HSE06": 0.78, "r²SCAN": 0.75, "PBEsol": 0.69}, "parts_of_PBEsol's_shift_eV": {"initial_state": 0.89, "final_state": -0.2}}, {"atom": "Zn45", "place": "6.9 Å into the amorphous In₃GaZn₂O₈ from interface 2", "bonds_angstrom": {"O101": 1.904, "O215": 2.024, "O236": 2.092, "O68": 2.152, "O188": 2.156}, "iao_charge": 1.52, "Zn 2p shift, eV": {"HSE06": -0.19, "r²SCAN": -0.18, "PBEsol": -0.19}, "parts_of_PBEsol's_shift_eV": {"initial_state": -0.25, "final_state": 0.06}}, {"atom": "Zn56", "place": "7.0 Å into the amorphous In₃GaZn₂O₈ from interface 2", "bonds_angstrom": {"O253": 1.932, "O118": 1.97, "O83": 1.985, "O116": 2.025}, "iao_charge": 1.53, "Zn 2p shift, eV": {"HSE06": 0.03, "r²SCAN": 0.03, "PBEsol": 0.02}, "parts_of_PBEsol's_shift_eV": {"initial_state": 0.03, "final_state": -0.01}}], "agreement_of_the_functionals_on_those_shifts": {"margin": 0.1, "all methods": {"on_each_atom's_sign": {"agree": 4, "disagree": 0, "too_close_to_tell": 3}, "on_each_pair's_order": {"agree": 17, "disagree": 0, "too_close_to_tell": 4}}, "r²SCAN against HSE06": {"on_each_atom's_sign": {"agree": 4, "disagree": 0, "too_close_to_tell": 3}, "on_each_pair's_order": {"agree": 17, "disagree": 0, "too_close_to_tell": 4}, "mean_difference": 0.00857, "mean_absolute_difference_as_percent_of_the_mean_size": 7.0, "mean_absolute_difference_in_changes_between_atoms_as_percent_of_their_mean_size": 6.3}, "PBEsol against HSE06": {"on_each_atom's_sign": {"agree": 4, "disagree": 0, "too_close_to_tell": 3}, "on_each_pair's_order": {"agree": 17, "disagree": 0, "too_close_to_tell": 4}, "mean_difference": -0.00286, "mean_absolute_difference_as_percent_of_the_mean_size": 15.2, "mean_absolute_difference_in_changes_between_atoms_as_percent_of_their_mean_size": 14.7}}, "PBEsol's initial-state shifts of all the Zn atoms, with no hole": [{"layer": "amorphous In₃GaZn₂O₈", "bonded_to": "three O", "atoms": 1, "mean_eV": 0.89}, {"layer": "amorphous In₃GaZn₂O₈", "bonded_to": "four O", "atoms": 16, "mean_eV": 0.1, "range_eV": [-0.33, 0.56]}, {"layer": "amorphous In₃GaZn₂O₈", "bonded_to": "five O", "atoms": 3, "mean_eV": -0.24, "range_eV": [-0.28, -0.2]}], "median minutes for one hole on 32 CPUs, with each functional starting from the last one's orbitals": {"PBEsol": 7.6, "r²SCAN": 7.2, "HSE06": 93.1}, "run_times": ["single points of the ground state in VASP, in PBEsol, then r²SCAN, then HSE06 (260 atoms): 9,295 s on 32 vCPUs (AMD EPYC).", "single points with a core hole in VASP, in PBEsol, then r²SCAN, then HSE06, 7 runs (260 atoms): 4,225 to 8,785 s each on 32 vCPUs (AMD EPYC, Intel Xeon)."]}